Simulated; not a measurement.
{"subject": "Diffusion of one C adatom on bare TiN(111), ending in Ti", "series": ["Adatoms on bare TiN(111), ending in Ti, in which the adatom changes", "C adatoms on bare faces of compounds and semiconductors, in which the substrate changes"], "substrate": "The cell has Ti₄₈N₃₆O₁₂ and one adatom, in 10.35 × 10.35 Å at 120°, and is 23.7 Å high. The slab was cut from the bulk crystal, with 7 atomic layers, of which 4 are Ti. The lowest 3 are held at the bulk's places. A held layer of O covers its back. Its lattice constants are r²SCAN+rVV10's. This slab's lowest state is magnetic in r²SCAN+rVV10, and more weakly so in RPBE, which wasn't checked against a measurement. In rev-vdW-DF2 the slab's moments of over 0.3 μB are all parallel. The clean slab was relaxed in each semilocal method, also from one random shake, which found nothing lower by over 0.02 eV.", "method": {"rev-vdW-DF2": "Plane-wave PAW in the DFT code, with a cutoff of 510 eV (the middle of a smooth one), 3 × 3 k-points centred on Γ, Gaussian smearing of 0.15 eV extrapolated to zero, and a dipole correction. Spin is collinear, with a free moment. Each site and saddle is converged to 0.03 eV/Å on DFT's own forces, and each saddle's DFT curvature along its path is negative or nearly zero, unless a doubt says otherwise. Forces had an SCF tolerance of 1e-6 eV an atom, which is looser than the default. Each energy had the default, and the program's search for lower electronic states. In a magnetic slab that search keeps the order of the slab's moments.", "r²SCAN+rVV10": "Converged in the same way in the same cell, with a cutoff of 570 eV. Its points began at rev-vdW-DF2's, and it had no search of its own for other sites or paths.", "RPBE": "Converged in the same way in the same cell, with a cutoff of 510 eV. Its points began at rev-vdW-DF2's, and it had no search of its own for other sites or paths.", "search": "The learned potential PET-MAD-S v1.6.0 and then PET-OMAD-S v1.0.0, corrected to this case's 18 rev-vdW-DF2 points, proposed the structures. From 6 unlike places it found 2 sites and traced 2 paths between sites. Exchange with the surface's atoms isn't covered. Every energy here is DFT's, but which sites a saddle joins, and the stability of each point in other directions, rest on that corrected potential.", "left_out": "The energies have no zero-point or thermal part, and no spin–orbit coupling. The cell is neutral, and the surface has no defects but those named."}, "known_errors": ["Against 87 measured barriers on flat faces, mostly of metals, r²SCAN+rVV10's median error is 26% (0.08 eV), more often too high than too low, which misses our mark of 20%. Between cases that share an adatom or a substrate and differ by over 0.1 eV, it has the right order in 169 of 186 pairs, with a mean error of 47% of the mean difference. The measurements have errors too, and those of different laboratories sometimes differ severalfold. Only 9 of them aren't on metals (Ge(001), Si(001), TiO2(110), graphene), and there the median error is 31% (0.09 eV), or 26% in PBEsol.", "Against 26 measured adsorption energies of metal atoms, nearly all on metals, r²SCAN+rVV10's median error is 26% (0.53 eV; always guessing the measured median gives 15%), and it binds too strongly in 21. That misses our mark of 10%.", "A harder search from other starts, begun on another potential, was made for 19 random cases of this sort (4 slower ones, on the less symmetric faces above all, had not ended, and may do worse). It changed 1 of 18 barriers by over 0.03 eV (+0.12 eV), and 3 more had a value in only one of the searches. Rearranged structures are only met by chance, and it met one over 0.1 eV below the usual search's lowest in 4 of those cases. In one its lowest site was 0.1 eV (3%) lower.", "Thicker or wider slabs of this sort weren't tried with an adatom."], "meanings": "An adsorption energy is from the clean slab and the free atom, and is negative where the atom binds. A barrier for hopping is the highest saddle on the lowest route that was found from the adatom's lowest site to a copy of it, less that site's energy. A structure counts as rearranged, and not as a site, if an atom of the slab has left its place, or if the adatom lies over 2 Å below where it would touch the slab from above (by covalent radii).", "doubts": ["Some of these results are doubtful; see the notes after them."], "energies_eV": {"barrier for hopping, in the easiest direction": {"rev-vdW-DF2": 0.996, "r²SCAN+rVV10": 0.961, "RPBE": 0.923}, "adsorption energy": {"rev-vdW-DF2": -7.852, "r²SCAN+rVV10": -7.736, "RPBE": -7.336}}, "agreement_between_methods": ["The barrier for hopping spans 0.073 eV among these 3 methods, or 8% of their mean size.", "The adsorption energy spans 0.516 eV among these 3 methods, or 7% of their mean size.", "They agree on the sign of each energy that more than one of them gives."], "rates_per_second": {"about": "At 25, 100, 250 and 400 °C, for crossing one copy of that saddle from the site that its barrier counts from, by transition-state theory with no tunnelling or recrossing. Every method takes rev-vdW-DF2's prefactors, which treat the adatom alone, on a held slab, as a quantum harmonic oscillator. The prefactors haven't been checked against measurements, and an error of 0.1 eV in a barrier changes a rate 49-fold at 25 °C and 5.6-fold at 400 °C.", "hopping, in the easiest direction": {"prefactor": "1.4e13, 1.3e13, 1.3e13, 1.3e13 (from vibrations of 14.9, 14.9 and 17.8 THz at the site, and 17.3 and 18.4 THz across the saddle)", "rev-vdW-DF2": "2.1e-4, 4.8e-1, 3.3e3, 4.4e5", "r²SCAN+rVV10": "8.1e-4, 1.4e0, 7.1e3, 8.1e5", "RPBE": "3.5e-3, 4.6e0, 1.7e4, 1.6e6", "fastest_over_slowest": "17, 9.7, 5, 3.5"}}, "routes_in_rev-vdW-DF2": {"barrier for hopping, in the easiest direction": "Routes of this height span the whole plane. On the corrected potential one of them has 2 moves, of 1.7 and 1.7 Å, and advances by (2.6, -1.5) Å."}, "sites_and_saddles_in_rev-vdW-DF2": {"lowest site": {"nearest_neighbours_A": "3 Ti at 1.99", "height_over_the_clean_slab's_outermost_atom_A": 1.2, "most_displaced_atom_of_the_slab": "Ti, by 0.11 Å", "adatom's_Bader_charge_e": -1.46, "adatom's_Hirshfeld_moment_muB_along_the_top_layer's": -0.01, "change_in_the_work_function_eV": 0.2, "atoms_around_the_adatom_A": "C 0.00 0.00 0.00; Ti 0.82 -1.42 -1.12; Ti -1.64 0.00 -1.12; Ti 0.82 1.42 -1.12; N -0.86 1.49 -2.32; N 1.72 0.00 -2.32; N -0.86 -1.49 -2.32; Ti 0.00 0.00 -3.56; Ti -1.73 2.99 -1.20; Ti -1.73 -2.99 -1.20; Ti 3.45 0.00 -1.20; N 1.73 -3.00 -2.31; N -3.46 0.00 -2.31; N 1.73 3.00 -2.31"}, "saddle of the hop": {"energy_over_the_lowest_site_eV": 0.996, "nearest_neighbours_A": "2 Ti at 1.93", "height_over_the_clean_slab's_outermost_atom_A": 1.28, "most_displaced_atom_of_the_slab": "Ti, by 0.13 Å", "adatom's_Bader_charge_e": -1.39, "adatom's_Hirshfeld_moment_muB_along_the_top_layer's": -0.01, "change_in_the_work_function_eV": 0.26, "adatom's_rough_share_of_the_motion_along_the_path": 0.88, "atoms_around_the_adatom_A": "C 0.00 0.00 0.00; Ti -1.21 0.82 -1.26; Ti 1.32 -0.64 -1.26; N -0.37 -0.64 -2.51; Ti -1.18 -2.04 -1.21; Ti 1.33 2.30 -1.23; N -0.36 2.34 -2.38; N 2.21 0.86 -2.38; Ti 0.50 0.86 -3.65; N -2.99 0.84 -2.40; N 2.23 -2.17 -2.40; Ti -3.82 -0.63 -1.29; Ti 1.36 -3.63 -1.29"}, "other site 1": {"energy_over_the_lowest_site_eV": 0.653, "nearest_neighbours_A": "3 Ti at 2.02", "height_over_the_clean_slab's_outermost_atom_A": 1.24, "most_displaced_atom_of_the_slab": "N, by 0.14 Å", "adatom's_Bader_charge_e": -1.44, "adatom's_Hirshfeld_moment_muB_along_the_top_layer's": -0.02, "change_in_the_work_function_eV": 0.23, "atoms_around_the_adatom_A": "C 0.00 0.00 0.00; Ti 1.64 0.00 -1.17; Ti -0.82 -1.42 -1.17; Ti -0.82 1.42 -1.17; N 0.00 0.00 -2.50; Ti 1.72 -2.98 -1.26; Ti -3.44 0.00 -1.26; Ti 1.72 2.98 -1.26; N 0.01 -2.99 -2.35; N 2.59 -1.50 -2.35; N 2.59 1.50 -2.35; N -2.59 -1.49 -2.35; N -2.59 1.49 -2.35; N 0.01 2.99 -2.35; Ti 0.87 -1.51 -3.59; Ti -1.74 0.00 -3.59; Ti 0.87 1.51 -3.59"}}, "clean_surface": {"work_function_eV": {"rev-vdW-DF2": 4.71, "r²SCAN+rVV10": 4.57, "RPBE": 4.34}, "top_layer's_d_band_centre_from_the_Fermi_level_eV": {"rev-vdW-DF2": {"Ti": 1.06}}, "largest_Hirshfeld_moment_of_an_atom_muB": {"rev-vdW-DF2": 0.62, "r²SCAN+rVV10": 0.79, "RPBE": 0.7}}, "free_atom": {"moment_muB": {"rev-vdW-DF2": 2.0, "r²SCAN+rVV10": 2.0, "RPBE": 2.0}}, "notes_on_the_results": {"doubts": ["For the lowest site and saddle of the hop, the program warned in rev-vdW-DF2 that it couldn't confirm the electronic state as the lowest.", "For the lowest site and saddle of the hop, the program warned in r²SCAN+rVV10 that it couldn't confirm the electronic state as the lowest.", "For the saddle of the hop, the program warned in RPBE that it couldn't confirm the electronic state as the lowest."]}, "run_times": ["r²SCAN+rVV10 relaxation of a clean slab (96 atoms): 1,383 s on 16 vCPUs (AMD EPYC).", "rev-vdW-DF2 relaxation of a clean slab, 2 runs (96 atoms): 55 to 459 s each on 16 vCPUs (AMD EPYC).", "search for sites and paths on the learned potential PET-MAD-S v1.6.0 (97 atoms): 155 s on 8 vCPUs (AMD EPYC).", "rev-vdW-DF2 single points that steer the search in the DFT code, 3 runs (97 atoms): 199 to 531 s each on 16 vCPUs (AMD EPYC, Intel Xeon).", "search for sites and paths on the learned potential PET-OMAD-S v1.0.0, corrected to the DFT points so far, 3 runs (97 atoms): 77 to 164 s each on 8 vCPUs (AMD EPYC, Intel Xeon).", "rev-vdW-DF2 points that settle a minimum, and its search for lower states, in the DFT code, 2 runs (97 atoms): 802 to 1,332 s each on 16 vCPUs (AMD EPYC).", "rev-vdW-DF2 points that settle a saddle, and its search for lower states, in the DFT code (97 atoms): 1,712 s on 16 vCPUs (Intel Xeon).", "rev-vdW-DF2 single point of a clean slab, with the search for lower states, in the DFT code (96 atoms): 538 s on 16 vCPUs (AMD EPYC).", "rev-vdW-DF2 states of a free atom in the DFT code (1 atoms): 228 s on 8 vCPUs (AMD EPYC 9755).", "rev-vdW-DF2 single points for the adatom's vibrations in the DFT code, 2 runs (97 atoms): 530 to 581 s each on 16 vCPUs (AMD EPYC).", "r²SCAN+rVV10 single point of a clean slab, with the search for lower states, in the DFT code (96 atoms): 1,180 s on 16 vCPUs (AMD EPYC).", "r²SCAN+rVV10 states of a free atom in the DFT code (1 atoms): 98 s on 8 vCPUs (Intel Xeon).", "r²SCAN+rVV10 points that settle a minimum, and its search for lower states, in the DFT code (97 atoms): 2,551 s on 32 vCPUs (AMD EPYC 9755).", "r²SCAN+rVV10 points that settle a saddle, and its search for lower states, in the DFT code (97 atoms): 2,587 s on 32 vCPUs (Intel Xeon).", "RPBE relaxation of a clean slab, 2 runs (96 atoms): 45 to 466 s each on 16 vCPUs (AMD EPYC).", "RPBE single point of a clean slab, with the search for lower states, in the DFT code (96 atoms): 516 s on 16 vCPUs (AMD EPYC).", "RPBE states of a free atom in the DFT code (1 atoms): 128 s on 8 vCPUs (AMD EPYC 9755).", "RPBE points that settle a minimum, and its search for lower states, in the DFT code (97 atoms): 790 s on 16 vCPUs (AMD EPYC).", "RPBE points that settle a saddle, and its search for lower states, in the DFT code (97 atoms): 4,926 s on 16 vCPUs (Intel Xeon)."]}